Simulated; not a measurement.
{"material": "monolayer α-In₂Se₃ (octahedral In down) on TaS₂", "family": "contacts to monolayer semiconductors", "design": {"channel": "octa-down-In2Se3", "contact": "TaS2", "face": null}, "system": "monolayer α-In₂Se₃ (octahedral In down) on TaS₂", "channel": "α-In₂Se₃ (octahedral In down)", "contact": "TaS₂", "contact_structure": "2H", "contact_face": "(0001)", "method": "One unstrained sheet on a slab of the contact, relaxed in r²SCAN+rVV10 by our DFT code, with 0.1 eV of Gaussian smearing, from a structure that the learned potential PET-MAD had chosen and relaxed. The free sheet's HSE06 band edges, with spin–orbit shifts from r²SCAN in VASP, are placed by the electrostatic potential at the sheet's innermost atoms. The values are the cells' weighted mean.", "check_against_measurements": {"summary": "Against published spectra of 18 monolayers on clean conductors (such as those of Bruix et al.), hole barriers were 0.20 eV off (root mean square, and 0.64 at worst), and the change from one channel to another 0.13 eV off, while three monolayer transistors' electron barriers (Xing et al. and Liu et al.) were 0.16 to 0.63 eV under the calculated ones. The change from one contact to another is much less sure: in those spectra it was 0.23 eV off, no better than predicting no change (0.20), and in devices, mostly of thicker flakes that were calculated as one sheet, it was 0.34 eV off against 0.42, a gain that rests on one laboratory's series, with only 5 of 14 large calculated changes measured at half their size or more. One more measured contact gave no result, as its relaxation didn't settle. A later comparison, with one spectrum each of MoSSe, WSSe, PtTe₂, phosphorene, arsenene and PbI₂ (such as that of Sakano et al.), was worse: their hole barriers were 0.38 eV off (0.73 for phosphorene), and a change of channel 0.41 eV, against 0.73 for predicting none. Beyond those, only the dichalcogenides of Mo and W, PtSe₂, InSe and GaSe were compared. The other properties, the metallic compounds and most of the other contacts weren't.", "properties": {"electron barrier": {"bar": "missed, with an error of 0.23 eV in a change of contact in spectra, against 0.20 for predicting no change, though it met the bar in devices and, over all the spectra, for a change of channel", "least_change_taken_as_resolved": "0.45 eV"}, "hole barrier": {"bar": "missed, with an error of 0.23 eV in a change of contact in spectra, against 0.20 for predicting no change, though it met the bar in devices and, over all the spectra, for a change of channel", "least_change_taken_as_resolved": "0.45 eV"}}, "failed": {"a barrier's change between two contacts, against spectra": "an error in a change of 0.23 eV, against a bar of 0.40 and 0.20 for predicting no change, though it beat that against devices"}}, "limits": "This is an ideal, clean and static contact to an undoped sheet, unlike a metal that is evaporated straight onto one. The free sheet's edges are moved rigidly, which leaves out the contact's screening of the gap and the mixing of their states. Barriers read from transistors can be far lower. Only pure Fe, Co and Ni have spin, and no charge density wave is looked for, though a contact's free top layer can relax into one. The sheet can shift one thin slab's work function by up to about 0.3 eV.", "notes": ["its edges are moved with the potential at its middle, so once carriers enter a band that lies on one side, the barriers can be off by about 0.3 eV"], "definitions": "The electron barrier is the sheet's conduction edge less the Fermi level, and the hole barrier the Fermi level less its valence edge. The spacing is between the two facing planes of atoms. The work of separation parts the two without letting either relax.", "free_sheet": {"structure": "α", "lattice_A": [4.028, 4.028], "ionisation_energy_eV": 6.893, "electron_affinity_eV": 5.355}, "values": {"electron_barrier_eV": 0.656, "hole_barrier_eV": 0.882, "work_function_of_slab_underside_eV": 6.134, "vacuum_level_change_on_adding_sheet_eV": -1.464, "rigid_work_of_separation_J_per_m2": 0.252, "spacing_between_outer_planes_A": 3.332}, "cells": [{"contact_thickness": "2 layers", "contact_strains": [0.0026, 0.0026], "area_A2": 182.65, "weight": 1, "values": {"electron_barrier_eV": 0.656, "hole_barrier_eV": 0.882, "work_function_of_slab_underside_eV": 6.134, "vacuum_level_change_on_adding_sheet_eV": -1.464, "rigid_work_of_separation_J_per_m2": 0.252, "spacing_between_outer_planes_A": 3.332}, "largest_force_eV_per_A": 0.022, "structure_from_learned_potential": {"cell_A": [[-4.028, 13.953, 0.0], [-10.07, -10.465, 0.0], [0.0, 0.0, 33.373]], "symbols": ["Se", "In", "Se", "In", "Se", "Se", "In", "Se", "In", "Se", "Se", "In", "Se", "In", "Se", "Se", "In", "Se", "In", "Se", "Se", "In", "Se", "In", "Se", "Se", "In", "Se", "In", "Se", "Se", "In", "Se", "In", "Se", "Se", "In", "Se", "In", "Se", "Se", "In", "Se", "In", "Se", "Se", "In", "Se", "In", "Se", "Se", "In", "Se", "In", "Se", "Se", "In", "Se", "In", "Se", "Se", "In", "Se", "In", "Se", "S", "S", "S", "S", "S", "S", "S", "S", "S", "S", "S", "S", "S", "S", "S", "S", "S", "S", "S", "Ta", "Ta", "Ta", "Ta", "Ta", "Ta", "Ta", "Ta", "Ta", "Ta", "Ta", "Ta", "Ta", "Ta", "Ta", "Ta", "Ta", "Ta", "Ta", "S", "S", "S", "S", "S", "S", "S", "S", "S", "S", "S", "S", "S", "S", "S", "S", "S", "S", "S", "S", "S", "S", "S", "S", "S", "S", "S", "S", "S", "S", "S", "S", "S", "S", "S", "S", "S", "S", "Ta", "Ta", "Ta", "Ta", "Ta", "Ta", "Ta", "Ta", "Ta", "Ta", "Ta", "Ta", "Ta", "Ta", "Ta", "Ta", "Ta", "Ta", "Ta", "S", "S", "S", "S", "S", "S", "S", "S", "S", "S", "S", "S", "S", "S", "S", "S", "S", "S", "S"], "positions_A": [[-19.671, -9.2, 26.372], [-19.672, -6.875, 25.13], [-19.672, -6.864, 22.62], [-17.67, -8.039, 20.946], [-19.68, -9.2, 19.63], [-21.687, -5.708, 26.363], [-21.687, -3.385, 25.115], [-21.682, -3.373, 22.606], [-19.678, -4.546, 20.9], [-21.709, -5.717, 19.648], [-23.694, -2.225, 26.369], [-23.698, 0.101, 25.127], [-23.694, 0.099, 22.618], [-21.694, -1.06, 20.885], [-23.719, -2.225, 19.621], [-17.658, -5.711, 26.371], [-17.657, -3.39, 25.121], [-17.66, -3.401, 22.611], [-15.65, -4.548, 20.885], [-17.668, -5.73, 19.611], [-19.671, -2.225, 26.359], [-19.675, 0.102, 25.12], [-19.692, 0.113, 22.611], [-17.666, -1.06, 20.99], [-19.651, -2.213, 19.623], [-21.684, 1.264, 26.371], [-21.687, 3.589, 25.13], [-21.682, 3.589, 22.62], [-19.677, 2.428, 20.896], [-21.709, 1.279, 19.613], [-15.643, -2.223, 26.358], [-15.643, 0.104, 25.122], [-15.633, 0.115, 22.612], [-13.638, -1.06, 20.901], [-15.672, -2.202, 19.626], [-17.659, 1.264, 26.36], [-17.658, 3.589, 25.116], [-17.657, 3.581, 22.606], [-15.651, 2.428, 20.887], [-17.67, 1.234, 19.624], [-19.667, 4.752, 26.363], [-19.674, 7.08, 25.126], [-19.675, 7.093, 22.617], [-17.657, 5.914, 20.954], [-19.671, 4.773, 19.644], [-11.618, -2.228, 26.364], [-11.617, 0.102, 25.133], [-11.627, 0.104, 22.623], [-9.607, -1.052, 20.955], [-11.607, -2.233, 19.646], [-13.631, 1.264, 26.373], [-13.632, 3.587, 25.127], [-13.643, 3.587, 22.619], [-11.616, 2.424, 20.951], [-13.618, 1.272, 19.614], [-15.647, 4.748, 26.37], [-15.645, 7.077, 25.14], [-15.646, 7.084, 22.628], [-13.638, 5.922, 20.951], [-15.645, 4.764, 19.624], [-17.66, 8.246, 26.368], [-17.659, 10.566, 25.114], [-17.672, 10.572, 22.605], [-15.655, 9.402, 20.946], [-17.658, 8.23, 19.623], [-9.772, -7.142, 16.337], [-6.713, -5.849, 16.328], [-9.349, -3.823, 16.349], [-12.009, -1.797, 16.312], [-6.267, -2.544, 16.335], [-8.926, -0.525, 16.344], [-11.577, 1.499, 16.344], [-3.197, -1.243, 16.326], [-5.857, 0.751, 16.314], [-8.499, 2.784, 16.344], [-11.139, 4.804, 16.31], [-0.123, 0.027, 16.349], [-2.786, 2.054, 16.339], [-5.431, 4.066, 16.351], [-8.081, 6.095, 16.334], [-2.344, 5.359, 16.336], [-4.994, 7.363, 16.327], [-7.653, 9.392, 16.349], [-4.585, 10.671, 16.336], [-8.619, -5.6, 14.789], [-5.53, -4.319, 14.79], [-8.184, -2.298, 14.794], [-10.829, -0.269, 14.784], [-5.109, -1.019, 14.774], [-7.77, 1.008, 14.783], [-10.406, 3.018, 14.783], [-2.03, 0.282, 14.79], [-4.688, 2.298, 14.788], [-7.336, 4.313, 14.795], [-9.981, 6.338, 14.773], [-9.037, -8.91, 14.782], [-1.613, 3.577, 14.788], [-4.26, 5.587, 14.79], [-6.912, 7.622, 14.789], [-11.253, -3.583, 14.784], [-3.846, 8.905, 14.773], [-6.492, 10.918, 14.79], [-13.485, 1.741, 14.794], [-9.776, -7.133, 13.232], [-6.705, -5.843, 13.23], [-9.35, -3.826, 13.236], [-11.998, -1.808, 13.227], [-6.281, -2.549, 13.232], [-8.925, -0.528, 13.233], [-11.582, 1.496, 13.233], [-3.198, -1.257, 13.231], [-5.854, 0.764, 13.228], [-8.501, 2.784, 13.233], [-11.153, 4.797, 13.226], [-0.13, 0.024, 13.236], [-2.781, 2.047, 13.235], [-5.433, 4.066, 13.238], [-8.073, 6.085, 13.232], [-2.356, 5.35, 13.233], [-5.007, 7.364, 13.23], [-7.656, 9.39, 13.236], [-4.585, 10.682, 13.232], [-10.388, -5.385, 10.106], [-7.314, -4.1, 10.106], [-9.964, -2.081, 10.106], [-12.614, -0.061, 10.106], [-6.89, -0.796, 10.106], [-9.54, 1.224, 10.106], [-12.19, 3.243, 10.106], [-3.816, 0.49, 10.106], [-6.466, 2.509, 10.106], [-9.116, 4.528, 10.106], [-7.738, -7.405, 10.106], [-0.742, 1.775, 10.106], [-3.392, 3.794, 10.106], [-6.042, 5.814, 10.106], [-8.692, 7.833, 10.106], [-2.968, 7.099, 10.106], [-5.618, 9.118, 10.106], [-4.24, -2.815, 10.106], [-5.194, 12.423, 10.106], [-8.48, -5.63, 8.56], [-5.406, -4.345, 8.56], [-8.056, -2.326, 8.56], [-10.706, -0.306, 8.56], [-4.982, -1.04, 8.56], [-7.632, 0.979, 8.56], [-10.282, 2.999, 8.56], [-1.908, 0.245, 8.56], [-4.558, 2.264, 8.56], [-7.208, 4.284, 8.56], [-9.858, 6.303, 8.56], [-8.904, -8.935, 8.56], [-1.484, 3.549, 8.56], [-4.134, 5.569, 8.56], [-6.784, 7.588, 8.56], [-11.13, -3.611, 8.56], [-3.71, 8.874, 8.56], [-6.36, 10.893, 8.56], [-13.355, 1.714, 8.56], [-10.388, -5.385, 7.0], [-7.314, -4.1, 7.0], [-9.964, -2.081, 7.0], [-12.614, -0.061, 7.0], [-6.89, -0.796, 7.0], [-9.54, 1.224, 7.0], [-12.19, 3.243, 7.0], [-3.816, 0.49, 7.0], [-6.466, 2.509, 7.0], [-9.116, 4.528, 7.0], [-7.738, -7.405, 7.0], [-0.742, 1.775, 7.0], [-3.392, 3.794, 7.0], [-6.042, 5.814, 7.0], [-8.692, 7.833, 7.0], [-2.968, 7.099, 7.0], [-5.618, 9.118, 7.0], [-4.24, -2.815, 7.0], [-5.194, 12.423, 7.0]]}, "structure_after_dft": {"cell_A": [[-4.028, 13.953, 0.0], [-10.07, -10.465, 0.0], [0.0, 0.0, 33.373]], "symbols": ["Se", "In", "Se", "In", "Se", "Se", "In", "Se", "In", "Se", "Se", "In", "Se", "In", "Se", "Se", "In", "Se", "In", "Se", "Se", "In", "Se", "In", "Se", "Se", "In", "Se", "In", "Se", "Se", "In", "Se", "In", "Se", "Se", "In", "Se", "In", "Se", "Se", "In", "Se", "In", "Se", "Se", "In", "Se", "In", "Se", "Se", "In", "Se", "In", "Se", "Se", "In", "Se", "In", "Se", "Se", "In", "Se", "In", "Se", "S", "S", "S", "S", "S", "S", "S", "S", "S", "S", "S", "S", "S", "S", "S", "S", "S", "S", "S", "Ta", "Ta", "Ta", "Ta", "Ta", "Ta", "Ta", "Ta", "Ta", "Ta", "Ta", "Ta", "Ta", "Ta", "Ta", "Ta", "Ta", "Ta", "Ta", "S", "S", "S", "S", "S", "S", "S", "S", "S", "S", "S", "S", "S", "S", "S", "S", "S", "S", "S", "S", "S", "S", "S", "S", "S", "S", "S", "S", "S", "S", "S", "S", "S", "S", "S", "S", "S", "S", "Ta", "Ta", "Ta", "Ta", "Ta", "Ta", "Ta", "Ta", "Ta", "Ta", "Ta", "Ta", "Ta", "Ta", "Ta", "Ta", "Ta", "Ta", "Ta", "S", "S", "S", "S", "S", "S", "S", "S", "S", "S", "S", "S", "S", "S", "S", "S", "S", "S", "S"], "positions_A": [[-19.675, -9.197, 26.345], [-19.675, -6.871, 25.106], [-19.675, -6.87, 22.596], [-17.663, -8.037, 20.925], [-19.674, -9.199, 19.598], [-21.689, -5.707, 26.344], [-21.688, -3.382, 25.101], [-21.685, -3.381, 22.592], [-19.673, -4.548, 20.903], [-21.702, -5.71, 19.614], [-23.701, -2.223, 26.348], [-23.7, 0.104, 25.108], [-23.698, 0.101, 22.601], [-21.687, -1.059, 20.902], [-23.704, -2.221, 19.599], [-17.663, -5.71, 26.351], [-17.66, -3.387, 25.107], [-17.66, -3.393, 22.598], [-15.648, -4.546, 20.902], [-17.66, -5.723, 19.596], [-19.674, -2.222, 26.344], [-19.678, 0.105, 25.107], [-19.682, 0.108, 22.598], [-17.66, -1.059, 20.947], [-19.656, -2.217, 19.605], [-21.689, 1.269, 26.352], [-21.688, 3.592, 25.106], [-21.686, 3.59, 22.597], [-19.676, 2.428, 20.902], [-21.698, 1.271, 19.595], [-15.646, -2.22, 26.344], [-15.645, 0.107, 25.108], [-15.639, 0.108, 22.598], [-13.633, -1.058, 20.902], [-15.659, -2.209, 19.603], [-17.662, 1.268, 26.344], [-17.66, 3.592, 25.1], [-17.66, 3.588, 22.592], [-15.647, 2.427, 20.903], [-17.666, 1.248, 19.605], [-19.673, 4.754, 26.343], [-19.675, 7.083, 25.108], [-19.674, 7.085, 22.601], [-17.656, 5.918, 20.921], [-19.67, 4.767, 19.613], [-11.621, -2.222, 26.343], [-11.62, 0.104, 25.106], [-11.621, 0.103, 22.596], [-9.604, -1.057, 20.924], [-11.611, -2.233, 19.615], [-13.631, 1.266, 26.351], [-13.634, 3.591, 25.108], [-13.636, 3.59, 22.601], [-11.616, 2.427, 20.921], [-13.623, 1.272, 19.595], [-15.65, 4.755, 26.347], [-15.647, 7.081, 25.11], [-15.647, 7.08, 22.599], [-13.636, 5.92, 20.925], [-15.643, 4.754, 19.6], [-17.66, 8.246, 26.348], [-17.662, 10.569, 25.1], [-17.665, 10.57, 22.592], [-15.648, 9.4, 20.923], [-17.661, 8.24, 19.599], [-9.673, -7.168, 16.278], [-6.644, -5.861, 16.249], [-9.251, -3.833, 16.303], [-11.929, -1.818, 16.209], [-6.192, -2.586, 16.276], [-8.824, -0.561, 16.298], [-11.504, 1.473, 16.296], [-3.084, -1.253, 16.247], [-5.76, 0.715, 16.211], [-8.401, 2.778, 16.296], [-11.039, 4.789, 16.208], [-0.025, -0.008, 16.303], [-2.706, 2.026, 16.275], [-5.354, 4.041, 16.305], [-7.966, 6.068, 16.274], [-2.254, 5.345, 16.274], [-4.902, 7.314, 16.251], [-7.563, 9.368, 16.326], [-4.502, 10.671, 16.277], [-8.578, -5.606, 14.721], [-5.377, -4.35, 14.722], [-8.096, -2.319, 14.727], [-10.692, -0.237, 14.719], [-5.004, -1.107, 14.708], [-7.748, 0.995, 14.72], [-10.286, 2.928, 14.719], [-1.894, 0.297, 14.72], [-4.596, 2.317, 14.716], [-7.238, 4.288, 14.726], [-9.84, 6.361, 14.707], [-8.984, -8.948, 14.717], [-1.518, 3.552, 14.727], [-4.16, 5.511, 14.721], [-6.845, 7.654, 14.722], [-11.125, -3.629, 14.716], [-3.819, 8.9, 14.709], [-6.435, 10.845, 14.722], [-13.392, 1.722, 14.727], [-9.677, -7.16, 13.17], [-6.638, -5.854, 13.182], [-9.246, -3.834, 13.151], [-11.92, -1.824, 13.202], [-6.203, -2.589, 13.168], [-8.821, -0.562, 13.158], [-11.506, 1.472, 13.158], [-3.082, -1.262, 13.184], [-5.76, 0.727, 13.202], [-8.4, 2.779, 13.159], [-11.049, 4.785, 13.203], [-0.027, -0.012, 13.152], [-2.695, 2.025, 13.171], [-5.354, 4.046, 13.15], [-7.957, 6.058, 13.167], [-2.26, 5.337, 13.173], [-4.91, 7.316, 13.183], [-7.562, 9.368, 13.131], [-4.499, 10.682, 13.167], [-10.388, -5.385, 10.188], [-7.314, -4.1, 10.188], [-9.964, -2.081, 10.188], [-12.614, -0.061, 10.188], [-6.89, -0.796, 10.188], [-9.54, 1.224, 10.188], [-12.19, 3.243, 10.188], [-3.816, 0.49, 10.188], [-6.466, 2.509, 10.188], [-9.116, 4.528, 10.188], [-7.738, -7.405, 10.188], [-0.742, 1.775, 10.188], [-3.392, 3.794, 10.188], [-6.042, 5.814, 10.188], [-8.692, 7.833, 10.188], [-2.968, 7.099, 10.188], [-5.618, 9.118, 10.188], [-4.24, -2.815, 10.188], [-5.194, 12.423, 10.188], [-8.48, -5.63, 8.641], [-5.406, -4.345, 8.641], [-8.056, -2.326, 8.641], [-10.706, -0.306, 8.641], [-4.982, -1.04, 8.641], [-7.632, 0.979, 8.641], [-10.282, 2.999, 8.641], [-1.908, 0.245, 8.641], [-4.558, 2.264, 8.641], [-7.208, 4.284, 8.641], [-9.858, 6.303, 8.641], [-8.904, -8.935, 8.641], [-1.484, 3.549, 8.641], [-4.134, 5.569, 8.641], [-6.784, 7.588, 8.641], [-11.13, -3.611, 8.641], [-3.71, 8.874, 8.641], [-6.36, 10.893, 8.641], [-13.355, 1.714, 8.641], [-10.388, -5.385, 7.086], [-7.314, -4.1, 7.086], [-9.964, -2.081, 7.086], [-12.614, -0.061, 7.086], [-6.89, -0.796, 7.086], [-9.54, 1.224, 7.086], [-12.19, 3.243, 7.086], [-3.816, 0.49, 7.086], [-6.466, 2.509, 7.086], [-9.116, 4.528, 7.086], [-7.738, -7.405, 7.086], [-0.742, 1.775, 7.086], [-3.392, 3.794, 7.086], [-6.042, 5.814, 7.086], [-8.692, 7.833, 7.086], [-2.968, 7.099, 7.086], [-5.618, 9.118, 7.086], [-4.24, -2.815, 7.086], [-5.194, 12.423, 7.086]]}}], "notes_on_the_results": {"notes": ["the contact's top layer has distorted, by up to 0.08 Å, as in a charge density wave that fits this cell or by the sheet's pull, while the slab's bottom was held flat, so the barriers and the step in the vacuum level include any change that this makes in the contact", "the sheet is polar, so its ionisation energy and affinity are those of the side that faces the contact; on the free sheet's far side the vacuum level differs from that side's by −1.36 eV, in r²SCAN"]}, "run_times": ["starting structure from the learned potential PET-MAD (179 atoms): 71 s on 16 vCPUs (AMD EPYC).", "r²SCAN+rVV10 relaxation in our DFT code (179 atoms): 5,050 s on 60 vCPUs (AMD EPYC).", "r²SCAN+rVV10 single point in our DFT code (179 atoms): 235 s on 60 vCPUs (Intel Xeon).", "r²SCAN+rVV10 single points on the whole and its two parts in our DFT code (179 atoms): 393 s on 60 vCPUs (AMD EPYC)."]}